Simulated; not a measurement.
{"formula": "ZnV3O8", "space_group": "P1", "property": "surface energy and band edges", "of": {"face": "(0 1 -1)", "terminations": ["O, with O at 0.13 Å and VO at 1.15 Å beneath it as cut", "O, with Zn at 0.24 Å beneath it as cut"]}, "method": {"name": "r²SCAN on a slab", "program": "dft"}, "notes": ["The slab's two sides differ, so its energy and stress are their means, and any pair of numbers is in the order of the terminations.", "The slab is bare and stoichiometric. A learned potential (PET-OMat) chose its cut.", "The remaining notes are on the crystal's structure and ground state.", "r²SCAN can choose the wrong magnetic order, or give one to a crystal that really has none."], "caution": "Some of these results are doubtful; see the notes after them.", "values": {"mean_surface_energy_J_per_m2": null, "ionisation_energy_eV": null, "electron_affinity_eV": null}, "structure": {"cell": {"a": 3.725, "b": 6.29, "c": 6.398, "alpha": 105.32, "beta": 90.19, "gamma": 107.17}, "sites": [["Zn", "1a", 0, 0, 0], ["V", "1a", 0.609, 0.2014, 0.4161], ["V", "1a", 0.6525, 0.4091, 0.9942], ["V", "1a", 0.9133, 0.8032, 0.4227], ["O", "1a", 0.0692, 0.1219, 0.3717], ["O", "1a", 0.1947, 0.3777, 0.9921], ["O", "1a", 0.4457, 0.8724, 0.3899], ["O", "1a", 0.5641, 0.1181, 0.0698], ["O", "1a", 0.6665, 0.319, 0.6932], ["O", "1a", 0.7511, 0.4956, 0.3441], ["O", "1a", 0.8537, 0.7007, 0.065], ["O", "1a", 0.9439, 0.8632, 0.685]], "relaxed_in": "r²SCAN", "starting_structure": "a calculated one from the Alexandria database", "slab": {"atoms": 120, "thickness_A": 24.7, "surface_cell": {"a": 7.45, "b": 7.7, "gamma": 75.9}}}, "ground_state": {"method": "r²SCAN", "program": "dft", "energy_above_hull_meV_per_atom": 57, "magnetic_order": "ferromagnetic"}, "notes_on_the_results": {"notes": ["As cut, the slab has an electric field inside, from a polar cut or from charge that passes between its sides, and it wasn't relaxed. Another termination of this face needn't have one. Such a field tilts a slab's levels, and makes its energy depend on its thickness. So its figures are unreliable, and none is given as a value.", "The cut breaks 7.2 V–O (1.95 Å) and 7.2 Zn–O (1.95 to 2.28 Å) bonds per nm², for the two new faces together.", "In r²SCAN+U (U = 1 eV on V) the crystal has a gap of 0.50 eV. Here it's relaxed and cut without the U, which our slabs keep only for closed shells, or for magnets with a clear gap. The slab's d or f electrons may still have settled in other orbitals than the crystal's, which isn't checked directly.", "The remaining notes are on the crystal's structure and ground state.", "The crystal's relaxation began in space group Cm with 12 atoms in the primitive cell, and didn't keep that symmetry.", "Another structure of this formula, a measured one (COD 1525827) in space group Iba2, lies 52 meV per atom below the crystal.", "Without a U, the gap in r²SCAN of a compound with moments on an open d shell can be several times too narrow."], "on_the_method": {"known_error": "None applies, since it gives no value."}}, "run_times": {"this_property": ["The learned potential PET-OMat, first guess at the structure, which DFT may not use (24 atoms): 8 s on 4 vCPUs (AMD EPYC).", "The learned potential PET-OMat, screening and relaxations of candidate slabs, 6 runs: from 83 s (at most 96 atoms, 1 face) to 7.1 min (at most 96 atoms, 12 faces) on 16 vCPUs, summing to 24 min.", "r²SCAN single point, 25 runs (spin-polarised): from 33 s (24 atoms, 120 k-points) to 33 min (120 atoms, 45 k-points, cell with vacuum) on 16 vCPUs (Intel Xeon), summing to 2.6 h.", "r²SCAN single point, 5 runs (spin-polarised, cell with vacuum): from 13 min (120 atoms, 45 k-points) to 24 min (144 atoms, 45 k-points) on 32 vCPUs, summing to 86 min.", "r²SCAN relaxation in a fixed cell, 7 runs (spin-polarised, cell with vacuum): from 3.6 min (72 atoms, 25 k-points, 6 steps) to 58 min (120 atoms, 25 k-points, 14 steps) on 16 vCPUs, summing to 2.5 h.", "r²SCAN single point with band energies (120 atoms, 45 k-points, bands at 17 k-points, spin-polarised, cell with vacuum): 20 min on 32 vCPUs (Intel Xeon).", "r²SCAN single point with band energies (12 atoms, 72 k-points, bands at 1 k-point, spin-polarised): 22 s on 4 vCPUs (Intel Xeon).", "r²SCAN single point with band energies (12 atoms, 128 k-points, bands at 1 k-point, spin-polarised): 16 s on 16 vCPUs (Intel Xeon).", "HSE06 single point with band energies (12 atoms, 72 k-points, bands at 5 k-points, spin-polarised): 87 s on 16 vCPUs (Intel Xeon).", "HSE06 single point, 2 runs (72 atoms, spin-polarised, cell with vacuum): 22 min (9 k-points) and 33 min (8 k-points) on 16 vCPUs (Intel Xeon).", "Together these used 160 vCPU-hours.", "These runs were for 7 cuts of its faces together."]}}